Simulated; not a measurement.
{"subject": "Diffusion of one Ni adatom on W(110) under 1.5% of biaxial compression", "series": ["Adatoms on W(110) under 1.5% of biaxial compression, in which the adatom changes", "Ni adatoms on W(110), under strain, in which the biaxial strain changes"], "substrate": "The cell has W₆₄ and one adatom, in 10.79 × 10.79 Å at 109°, and is 22.2 Å high. It was cut from the bcc crystal (a = 3.162 Å in r²SCAN+rVV10), with close-packed rows along x, and its lowest 32 atoms are held. The clean slab was relaxed in each semilocal method, also from one random shake, which found nothing lower by over 0.02 eV. No other reconstruction was tried, whatever the real face does.", "method": {"r²SCAN+rVV10": "Plane-wave PAW in the DFT code, with a cutoff of 510 eV (the middle of a smooth one), 3 × 3 k-points centred on Γ, Gaussian smearing of 0.15 eV extrapolated to zero, and a dipole correction. Sites and saddles were run without spin, unless a test of each found a lower magnetic state. Each site and saddle is converged to 0.03 eV/Å on DFT's own forces, and each saddle's DFT curvature along its path is negative or nearly zero, unless a doubt says otherwise. Forces had an SCF tolerance of 1e-6 eV an atom, which is looser than the default. Each energy had the default, and the program's search for lower electronic states.", "PBEsol": "Converged in the same way at its own lattice constant (-0.2%), with a cutoff of 420 eV. Its points began at r²SCAN+rVV10's, and it had no search of its own for other sites or paths.", "RPBE": "Converged in the same way at its own lattice constant (+1.1%), with a cutoff of 420 eV. Its points began at r²SCAN+rVV10's, and it had no search of its own for other sites or paths.", "search": "The learned potential PET-OMat-S v1.0.0, corrected to this case's 10 r²SCAN+rVV10 points, proposed the structures. From 6 unlike places it found 1 site and traced 2 paths between sites, and 2 exchanges with one surface atom, of which DFT followed the lowest if it came within about 0.6 eV of the hops. Every energy here is DFT's, but which sites a saddle joins, and the stability of each point in other directions, rest on that corrected potential. An exchange that DFT didn't follow can still end far below the adatom's lowest site.", "left_out": "The energies have no zero-point or thermal part, and no spin–orbit coupling. The cell is neutral, and the surface has no defects but those named."}, "known_errors": ["No measurement on a strained, capped, alloyed or partly covered metal was compared. Against 87 measured barriers on flat faces, mostly of metals, r²SCAN+rVV10's median error is 26% (0.08 eV), more often too high than too low, which misses our mark of 20%. Between cases that share an adatom or a substrate and differ by over 0.1 eV, it has the right order in 169 of 186 pairs, with a mean error of 47% of the mean difference. The measurements have errors too, and those of different laboratories sometimes differ severalfold. On the 67 that all three have, the median errors are 25% in r²SCAN+rVV10, 26% in PBEsol and 19% in RPBE.", "Against 26 measured adsorption energies of metal atoms, nearly all on metals, r²SCAN+rVV10's median error is 26% (0.53 eV; always guessing the measured median gives 15%), and it binds too strongly in 21. That misses our mark of 10%.", "A harder search from other starts, begun on another potential, was made for 24 random cases of this sort. It changed none of 31 barriers by over 0.03 eV, and 2 more had a value in only one of the searches. Rearranged structures are only met by chance, and it met one over 0.1 eV below the usual search's lowest in 1 of those cases. In one its lowest site was 1.6 eV (20%) higher.", "In 15 random cases on flat metals, two more layers with a finer k-mesh and more vacuum changed barriers by a mean of 0.01 eV (2% of their mean size) and at most 0.03 eV, and adsorption energies by a mean of 0.04 eV (1% or less of their mean size) and at most 0.14 eV. In 1 case the larger cell gave no barrier. In one more the two cells' lowest sites were unlike structures, 2.8 eV apart.", "In 11 random cases on flat metals, a wider cell changed barriers by a mean of 0.01 eV (3% of their mean size) and at most 0.07 eV, and adsorption energies by a mean of 0.04 eV (1% of their mean size) and at most 0.11 eV. In one more the two cells' lowest sites were unlike structures, 1.1 eV apart."], "meanings": "An adsorption energy is from the clean slab and the free atom, and is negative where the atom binds. A barrier for hopping is the highest saddle on the lowest route that was found from the adatom's lowest site to a copy of it, less that site's energy. A structure counts as rearranged, and not as a site, if an atom of the slab has left its place, or if the adatom lies over 2 Å below where it would touch the slab from above (by covalent radii).", "energies_eV": {"barrier for hopping, in the easiest direction": {"r²SCAN+rVV10": 0.505, "PBEsol": 0.509, "RPBE": 0.449}, "adsorption energy": {"r²SCAN+rVV10": -4.763, "PBEsol": -5.433, "RPBE": -4.343}}, "agreement_between_methods": ["The barrier for hopping spans 0.060 eV among these 3 methods, or 12% of their mean size.", "The adsorption energy spans 1.090 eV among these 3 methods, or 22% of their mean size.", "They agree on the sign of each energy that more than one of them gives."], "rates_per_second": {"about": "At 25, 100, 250 and 400 °C, for crossing one copy of that saddle from the site that its barrier counts from, by transition-state theory with no tunnelling or recrossing. Every method takes r²SCAN+rVV10's prefactors, which treat the adatom alone, on a held slab, as a quantum harmonic oscillator. The prefactors haven't been checked against measurements, and an error of 0.1 eV in a barrier changes a rate 49-fold at 25 °C and 5.6-fold at 400 °C.", "hopping, in the easiest direction": {"prefactor": "1.2e12, 1.2e12, 1.2e12, 1.2e12 (from vibrations of 1.2, 4.2 and 7.1 THz at the site, and 4.1 and 7.4 THz across the saddle)", "r²SCAN+rVV10": "3.4e3, 1.8e5, 1.6e7, 1.9e8", "PBEsol": "2.9e3, 1.6e5, 1.5e7, 1.8e8", "RPBE": "3.0e4, 1.0e6, 5.5e7, 5.1e8", "fastest_over_slowest": "10, 6.5, 3.8, 2.8"}}, "routes_in_r²SCAN+rVV10": {"barrier for hopping, in the easiest direction": "Routes of this height span the whole plane. On the corrected potential one of them has 1 move, of 2.7 Å, and advances by (-2.7, 0.0) Å."}, "sites_and_saddles_in_r²SCAN+rVV10": {"lowest site": {"place": "a long bridge (the lattice's own site)", "nearest_neighbours_A": "2 W at 2.39, 1 W at 2.78, 1 W at 2.79", "height_over_the_clean_slab's_outermost_atom_A": 1.79, "most_displaced_atom_of_the_slab": "W, by 0.05 Å", "adatom's_Bader_charge_e": -0.36, "adatom's_Hirshfeld_moment_muB": 0.0, "change_in_the_work_function_eV": -0.28, "atoms_around_the_adatom_A": "Ni 0.00 0.00 0.00; W 0.93 1.31 -1.77; W -0.93 -1.31 -1.77; W 1.77 -1.25 -1.74; W -1.78 1.26 -1.74; W 0.00 0.00 -3.97"}, "saddle of the hop": {"energy_over_the_lowest_site_eV": 0.505, "place": "a short bridge", "nearest_neighbours_A": "2 W at 2.34", "height_over_the_clean_slab's_outermost_atom_A": 1.88, "most_displaced_atom_of_the_slab": "W, by 0.05 Å", "adatom's_Bader_charge_e": -0.3, "adatom's_Hirshfeld_moment_muB": 0.0, "change_in_the_work_function_eV": -0.3, "adatom's_rough_share_of_the_motion_along_the_path": 0.97, "atoms_around_the_adatom_A": "Ni 0.00 0.00 0.00; W 0.46 -1.32 -1.88; W -0.46 1.32 -1.88; W -2.24 -1.26 -1.84; W 2.24 1.26 -1.84; W 3.15 -1.28 -1.86; W -3.15 1.28 -1.86"}}, "clean_surface": {"work_function_eV": {"r²SCAN+rVV10": 5.06, "PBEsol": 4.96, "RPBE": 4.74}, "top_layer's_d_band_centre_from_the_Fermi_level_eV": {"r²SCAN+rVV10": {"W": -0.02}}}, "free_atom": {"moment_muB": {"r²SCAN+rVV10": 2.0, "PBEsol": 2.0, "RPBE": 2.0}}, "run_times": ["r²SCAN+rVV10 relaxation of a bulk metal in the DFT code (1 atoms): 9 s on 8 vCPUs (AMD EPYC).", "r²SCAN+rVV10 relaxation of a clean slab (64 atoms): 350 s on 16 vCPUs (AMD EPYC).", "search for sites and paths on the learned potential PET-OMat-S v1.0.0 (65 atoms): 106 s on 8 vCPUs (AMD EPYC).", "r²SCAN+rVV10 single points that steer the search in the DFT code, 3 runs (65 atoms): 212 to 341 s each on 16 vCPUs (AMD EPYC, Intel Xeon).", "search for sites and paths on the learned potential PET-OMat-S v1.0.0, corrected to the DFT points so far, 2 runs (65 atoms): 166 to 189 s each on 8 vCPUs (AMD EPYC, Intel Xeon).", "r²SCAN+rVV10 points that settle a minimum, and its search for lower states, in the DFT code (65 atoms): 569 s on 16 vCPUs (AMD EPYC).", "r²SCAN+rVV10 points that settle a saddle, and its search for lower states, in the DFT code (65 atoms): 1,889 s on 16 vCPUs (Intel Xeon).", "r²SCAN+rVV10 single point of a clean slab, with the search for lower states, in the DFT code (64 atoms): 817 s on 16 vCPUs (Intel Xeon).", "r²SCAN+rVV10 states of a free atom in the DFT code (1 atoms): 150 s on 8 vCPUs (AMD EPYC).", "r²SCAN+rVV10 single points for the adatom's vibrations in the DFT code, 2 runs (65 atoms): 212 to 365 s each on 16 vCPUs (AMD EPYC, Intel Xeon).", "PBEsol relaxation of a bulk metal in the DFT code (1 atoms): 8 s on 8 vCPUs (AMD EPYC).", "PBEsol relaxation of a clean slab, 2 runs (64 atoms): 19 to 473 s each on 16 vCPUs (AMD EPYC, AMD EPYC 9755).", "PBEsol single point of a clean slab, with the search for lower states, in the DFT code (64 atoms): 272 s on 16 vCPUs (Intel Xeon 6975P-C).", "PBEsol states of a free atom in the DFT code (1 atoms): 58 s on 8 vCPUs (AMD EPYC).", "PBEsol points that settle a minimum, and its search for lower states, in the DFT code (65 atoms): 202 s on 16 vCPUs (AMD EPYC).", "PBEsol points that settle a saddle, and its search for lower states, in the DFT code (65 atoms): 299 s on 16 vCPUs (AMD EPYC).", "RPBE relaxation of a bulk metal in the DFT code (1 atoms): 7 s on 8 vCPUs (AMD EPYC).", "RPBE relaxation of a clean slab, 2 runs (64 atoms): 35 to 199 s each on 16 vCPUs (AMD EPYC, Intel Xeon 6975P-C).", "RPBE single point of a clean slab, with the search for lower states, in the DFT code (64 atoms): 560 s on 16 vCPUs (Intel Xeon).", "RPBE states of a free atom in the DFT code (1 atoms): 18 s on 8 vCPUs (AMD EPYC).", "RPBE points that settle a minimum, and its search for lower states, in the DFT code (65 atoms): 347 s on 16 vCPUs (AMD EPYC).", "RPBE points that settle a saddle, and its search for lower states, in the DFT code (65 atoms): 337 s on 16 vCPUs (AMD EPYC)."]}